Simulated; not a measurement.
{"formula": "Au2SnTe3", "space_group": "Imm2", "property": "band gap", "method": {"name": "HSE06, without phonons or spin–orbit coupling, but for the values that name the coupling", "program": "dft", "known_error": "In our tests HSE06 closed several narrow gaps, of up to 0.3 eV, and an optical one of 0.75 eV. A zero can also be false where the real crystal has a lower symmetry."}, "notes": ["The calculation keeps the crystal's symmetry, so it could miss a gap that needs orbitals or charges to order, or atoms to pair."], "values": {"band_gap_eV": 0.0, "band_gap_with_spin_orbit_eV": 0.0}, "structure": {"cell": {"a": 4.593, "b": 13.388, "c": 6.247}, "sites": [["Au", "4d", 0, 0.3335, 0], ["Sn", "2a", 0, 0, 0.0354], ["Te", "2b", 0, 0.5, 0.257], ["Te", "4d", 0, 0.1751, 0.2783]], "relaxed_in": "r²SCAN+rVV10", "starting_structure": "a guess, made by putting other elements into a structure that a learned potential had relaxed, and scaling its cell"}, "ground_state": {"method": "r²SCAN+rVV10", "program": "dft", "energy_above_hull_meV_per_atom": 109, "band_gap_eV": 0.0, "band_gap_with_spin_orbit_eV": 0.0, "magnetic_order": "none"}, "notes_on_the_results": {"notes": ["The valence and conduction bands overlap, by at least 0.49 eV.", "When HSE06 is made self-consistent with spin–orbit coupling, any gap is still under 0.05 eV."]}, "run_times": {"this_property": ["HSE06 single point with band energies (6 atoms, 72 k-points, bands at 9 k-points): 2.1 min on 16 vCPUs (AMD EPYC).", "HSE06+SOC single point with band energies (6 atoms, 72 k-points, bands at 3 k-points): 9.4 min on 16 vCPUs (AMD EPYC).", "Together these used 3.1 vCPU-hours."]}}